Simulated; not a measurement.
{"formula": "TiNb2B2", "space_group": "P4/mbm", "property": "electric field gradients and quadrupole couplings", "method": {"name": "r²SCAN", "program": "dft", "known_error": "In our tests on 74 crystals, 83 quadrupole couplings of various elements lay typically 10% from the measured ones, and within 25% four times in five, though small ones can be far off."}, "notes": ["The gradients are for atoms at rest. Vzz is the tensor's principal value of largest size. A coupling is the size of eQVzz/h, for the isotope's tabulated quadrupole moment Q (Stone, IAEA, INDC(NDS)-0833, 2021)."], "caution": "Some of these results are doubtful; see the notes after them.", "values": {"sites": {"Ti": {"Vzz_1e21_V_per_m2": 3.02, "asymmetry": 0.0, "isotope": "49Ti", "quadrupole_coupling_size_MHz": 18.0, "highest_NQR_line_MHz": 3.86}, "Nb": {"Vzz_1e21_V_per_m2": 5.63, "asymmetry": 0.43, "isotope": "93Nb", "quadrupole_coupling_size_MHz": 43.5, "highest_NQR_line_MHz": 7.15}, "B": {"Vzz_1e21_V_per_m2": 0.03}}}, "structure": {"cell": {"a": 6.122, "c": 3.277}, "sites": [["Ti", "2a", 0, 0, 0], ["Nb", "4h", 0.179, 0.679, 0.5], ["B", "4g", 0.3944, 0.8944, 0]], "relaxed_in": "r²SCAN", "starting_structure": "a calculated one from the Open Quantum Materials Database"}, "ground_state": {"method": "r²SCAN", "program": "dft", "energy_above_hull_meV_per_atom": 0, "magnetic_order": "none"}, "notes_on_the_results": {"notes": ["By Löwdin's projections, B's p orbital along the axis of Vzz holds 0.89 electrons, and the two across it 0.90 each on average. These counts move charge from anions to cations, so they compare only between sites with like neighbours, and to about 0.03 electron. In our tests an imbalance of under 0.2 electron followed the gradient poorly.", "At Ti and Nb, a coarser mesh of k-points may change the gradient by up to a quarter, or by 0.04 × 10²¹ V/m² where it is small.", "At B the asymmetry comes out as 0.02, with Vzz along c, and 11B's coupling and highest NQR line as 0.033 and 0.017 MHz. Only Vzz is given as a value, and it shows only that the gradient is near zero, since in a metal so small a one may be mostly the k-mesh's noise."]}, "run_times": {"this_property": ["r²SCAN single point with electric field gradients (10 atoms, 3,136 k-points): 15 s on 16 vCPUs (AMD EPYC).", "r²SCAN single point with electric field gradients (10 atoms, 1,536 k-points): 21 s on 4 vCPUs (AMD EPYC).", "r²SCAN single point (10 atoms, 704 k-points): 16 s on 4 vCPUs (AMD EPYC).", "Together these used 6.5 vCPU-minutes."]}}